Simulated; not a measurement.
{"title": "On fluorinated wurtzite ZnO(10-10), with 11.9 F per nm², one Zn atom takes 1 Cl in exchange for the surface's halide", "sort": "ligand exchange", "process": "A model of a step in thermal atomic layer etching. Materials and reagents are varied systematically, so this pair needn't be a known or workable etch.", "surface": "fluorinated wurtzite ZnO(10-10), with 11.9 F per nm². The reacting atom is one of the top Zn atoms, chosen for its bonds to F. It starts with 4 F and 1 O as neighbours, of which no F is terminal.", "notation": "Each energy is that of its equation's right side less the left, so it's negative where energy is released. What isn't in square brackets is a gas.", "series": [{"series": "On fluorides and fluorinated surfaces, a metal atom takes 1 Cl in exchange for the surface's halide", "what_changes": "the surface", "here": "fluorinated wurtzite ZnO(10-10), with 11.9 F per nm²"}, {"series": "On fluorinated wurtzite ZnO(10-10), with 11.9 F per nm², one Zn atom takes 1 of an anionic ligand in exchange for the surface's halide", "what_changes": "the ligand", "here": "Cl"}, {"series": "On fluorinated wurtzite ZnO(10-10), with 11.9 F per nm², one Zn atom takes one Cl after another", "what_changes": "their number", "here": 1}], "method": {"slab": "The slab was cut from the bulk crystal, with 4 bilayers, of which the lowest 2 are held. Some of the top layer's O were each exchanged for two F, at places that were sought with the learned potential PET-MAD and ranked in r²SCAN+rVV10. That layer is an oxyfluoride, with about a quarter of the F below the surface. Its back has the same ending, which is held too. For this record DFT relaxed all but the 72 held atoms of the slab's 144 (Zn₆₄O₄₈F₃₂), in a periodic cell of 12.23 by 12.23 Å at 116° (1.34 nm²) that is 32.5 Å high.", "dft": "Plane-wave PAW DFT in our DFT code, with a cutoff of 570 eV (around which the plane waves fade out), the Γ point alone, Gaussian smearing of 0.02 eV and a dipole correction. Each gas is one molecule in a box, at the same cutoff. Structures were converged on r²SCAN+rVV10's own forces, to 0.03 eV/Å unless a doubt says otherwise, by our optimiser, in which a learned potential only chooses the next point. Each energy is then a single point with a search for lower electronic states, magnetic ones included. The values in HSE06-D3(BJ), rev-vdW-DF2, RPBE and ωB97M-V are such single points on r²SCAN+rVV10's structures, and not those methods' own minima or saddles. RPBE has no dispersion term, so can put a state that dispersion binds, as it does a large adsorbed molecule, far too high.", "search": "Each changed surface was searched with the potential PET-MAD-S 1.6, learned from r²SCAN without spin, with D3(BJ) added, in 144 to 624 relaxations from random starts, short hot dynamics, ligands placed anew and hops of anions. Only forms in which every ligand is whole and bonded to the reacting atom, and no other metal atom has moved by over 1.6 Å, were counted. Those counts include a deeper search, from new starts and with more moves of anions, for the surface without its Zn atom and 2 F. The vacancy was also searched without the limit on moves, which gained 0.1 eV at most. Molecules' shapes and spins were searched with the learned potential OrbMol-v2. DFT relaxed the lowest one or few of each, and its own lowest is given. A lower form may exist."}, "known_errors": ["This sort missed our check against the temperatures at which chlorosilanes and TiCl₄ begin to etch fluoride powders, which tests only an order. Over 17 cases, the energy of an atom's whole removal from one flat face in r²SCAN+rVV10 put 28 of 38 like pairs (74%) in the measured order, where the mark was 75% and chance gives 50%. Those cases rest on seven slabs, and no other ligand or sort of surface was tested.", "A search with twice the effort and another seed led DFT to a form of one of the changed surfaces over 0.1 eV lower in 11 of 46 repeated cases (by up to 1.33 eV). Those repeats were made without any deeper search. On halides, slabs with 1.5 to 2.1 times the atoms changed 12 cases' energies by 0.076 eV on average (2.1% of their mean size), and by at most 0.22. VASP, on the same structures and where it found the same total moments, changed 26 cases' energies by 0.035 eV on average (1.3% of their mean size), and by at most 0.18. A finer k-mesh changed 24 cases' energies by 0.007 eV on average (0.2% of their mean size), and by at most 0.08.", "With two or more ligands on the atom, one search alone can miss a far lower form. ", "Molecules and crystals passed our check of the changes between like cases, against measured or tabulated enthalpies, which include the vibrations that these energies lack. r²SCAN+rVV10's mean errors, with their shares of the enthalpies' mean size, were 0.17 eV (5%) for 19 sublimations of halides, 0.10 eV (9%) for 13 gaseous dimers and adducts, 0.31 eV (33%) for 9 gas reactions that each exchange two to four F for Cl (half of it from InF₃ alone) and 0.33 eV (35%) for 4 reactions that form gaseous acetylacetonates. In the first two groups its values mostly lie above the enthalpies. On r²SCAN+rVV10's structures the four shares were 4, 8, 50 and 52% in HSE06-D3(BJ); 11, 10, 39 and 46% in rev-vdW-DF2; 43, 42, 41 and 53% in RPBE; 4, 5, 35 and 24% in ωB97M-V.", "Energies are electronic ones, extrapolated to no smearing, with no zero-point, thermal or entropy terms and no spin–orbit coupling. They hold for this slab and coverage, and the slab's size wasn't varied for this case.", "These are differences between minima. No barrier was calculated, nor any decomposition of the ligands, and each gas is the one written molecule, though some would condense or form larger ones."], "values": [{"quantity": "energy to take up the last ligand from its acid", "definition": "[the starting surface] + HCl → [the surface with 1 Cl on its Zn atom and 1 F fewer] + HF", "eV": {"r²SCAN+rVV10": -0.58, "HSE06-D3(BJ)": -0.7, "rev-vdW-DF2": -0.55, "RPBE": -0.37, "ωB97M-V": -0.57}, "agreement": "The 4 methods with dispersion agree on the sign, and span 0.15 eV, or 26% of r²SCAN+rVV10's value. RPBE, without dispersion, has the same sign as r²SCAN+rVV10."}, {"quantity": "energy for the atom to leave with its ligands", "definition": "[the surface with 1 Cl on its Zn atom and 1 F fewer] → [the surface without its Zn atom and 2 F] + ZnFCl", "eV": {"r²SCAN+rVV10": 2.68, "HSE06-D3(BJ)": 2.56, "rev-vdW-DF2": 2.15, "RPBE": 1.15, "ωB97M-V": 2.56}, "agreement": "The 4 methods with dispersion agree on the sign, and span 0.53 eV, or 20% of r²SCAN+rVV10's value. RPBE, without dispersion, has the same sign as r²SCAN+rVV10."}, {"quantity": "energy for the atom to leave as its plain halide", "definition": "[the starting surface] → [the surface without its Zn atom and 2 F] + ZnF₂", "eV": {"r²SCAN+rVV10": 2.76, "HSE06-D3(BJ)": 2.6, "rev-vdW-DF2": 2.21, "RPBE": 1.41, "ωB97M-V": 2.68}, "agreement": "The 4 methods with dispersion agree on the sign, and span 0.55 eV, or 20% of r²SCAN+rVV10's value. RPBE, without dispersion, has the same sign as r²SCAN+rVV10."}, {"quantity": "energy of the whole removal from this site", "definition": "[the starting surface] + HCl → [the surface without its Zn atom and 2 F] + ZnFCl + HF", "eV": {"r²SCAN+rVV10": 2.1, "HSE06-D3(BJ)": 1.86, "rev-vdW-DF2": 1.6, "RPBE": 0.78, "ωB97M-V": 1.99}, "agreement": "The 4 methods with dispersion agree on the sign, and span 0.50 eV, or 24% of r²SCAN+rVV10's value. RPBE, without dispersion, has the same sign as r²SCAN+rVV10."}, {"quantity": "energy to take up the last ligand from another reagent", "definition": "[the starting surface] + SiCl₄ → [the surface with 1 Cl on its Zn atom and 1 F fewer] + SiFCl₃", "eV": {"r²SCAN+rVV10": -1.12, "HSE06-D3(BJ)": -1.13, "rev-vdW-DF2": -1.03, "RPBE": -0.83, "ωB97M-V": -1.1}, "agreement": "The 4 methods with dispersion agree on the sign, and span 0.10 eV, or 9% of r²SCAN+rVV10's value. RPBE, without dispersion, has the same sign as r²SCAN+rVV10."}, {"quantity": "energy of the whole removal from this site by that reagent", "definition": "[the starting surface] + SiCl₄ → [the surface without its Zn atom and 2 F] + ZnFCl + SiFCl₃", "eV": {"r²SCAN+rVV10": 1.55, "HSE06-D3(BJ)": 1.43, "rev-vdW-DF2": 1.12, "RPBE": 0.32, "ωB97M-V": 1.47}, "agreement": "The 4 methods with dispersion agree on the sign, and span 0.43 eV, or 28% of r²SCAN+rVV10's value. RPBE, without dispersion, has the same sign as r²SCAN+rVV10."}], "notes": ["Around the vacancy, 1 of the surface's own O has changed site. That state's energy includes this, on which the methods can differ much."], "states": {"about": "All of these are r²SCAN+rVV10's, unless a key names another method. An atom's number is its place in the cell, and a bonded neighbour is any atom within about 1.3 times the sum of the covalent radii. A slab's gap and edges are those of the whole thin slab at its k-points, surface states and underside included, so they aren't the material's own. Where a molecule has no bound empty level, its LUMO is a state of its box. The dipole is the whole cell's, and is positive where its positive end is on top. Numbers differ from state to state. Positions are those of the reacting atom, its ligands and their bonded neighbours, or of the atoms around a vacancy, with the vacuum along +z.", "each": [{"state": "the starting surface", "formula": "Zn₆₄O₄₈F₃₂", "bonded_neighbours_Å": {"Zn131": "F139 1.92, F144 1.94, F122 2.08, F107 2.23, O117 2.01"}, "bonds_that_tie_it_to_the_surface_Å": {"Zn131": [1.92, 1.94, 2.01, 2.08, 2.23]}, "bader_charges_e": {"Zn131": 1.46}, "gap_eV": {"r²SCAN+rVV10": 1.79, "HSE06-D3(BJ)": 3.08}, "band_edges_from_the_vacuum_eV": {"r²SCAN+rVV10": {"highest_filled": -7.93, "lowest_empty": -6.14}, "HSE06-D3(BJ)": {"highest_filled": -8.88, "lowest_empty": -5.8}}, "dipole_e_Å": -0.04, "positions_Å": "F107 -1.09 4.79 15.83; O117 0.61 7.13 16.27; F122 1.87 4.48 16.88; Zn131 0.19 5.58 17.47; F139 -0.90 4.21 18.26; F144 0.99 6.71 18.82"}, {"state": "the surface with 1 Cl on its Zn atom and 1 F fewer", "formula": "Zn₆₄O₄₈ClF₃₁", "other_starts_relaxed_by_dft_lie_higher_by_eV": [0.0, 0.04, 0.42], "bonded_neighbours_Å": {"Zn130": "F143 1.94, F121 2.07, F138 2.29, O116 1.99, Cl144 2.26"}, "bonds_that_tie_it_to_the_surface_Å": {"Zn130": [1.94, 1.99, 2.07, 2.29]}, "ligands'_bonds_to_metal_atoms_Å": ["Cl: Cl144–Zn130 2.26, Cl144–Zn135 2.29"], "rise_from_its_starting_place_Å": 0.04, "bader_charges_e": {"Zn130": 1.37, "Cl144": -0.56}, "gap_eV": {"r²SCAN+rVV10": 1.79, "HSE06-D3(BJ)": 3.06}, "band_edges_from_the_vacuum_eV": {"r²SCAN+rVV10": {"highest_filled": -7.92, "lowest_empty": -6.14}, "HSE06-D3(BJ)": {"highest_filled": -8.87, "lowest_empty": -5.8}}, "dipole_e_Å": -0.04, "positions_Å": "O116 0.62 7.16 16.27; F121 1.84 4.50 16.89; Zn130 0.24 5.65 17.51; Zn135 -1.47 2.38 17.67; F138 -1.06 4.75 15.85; F143 1.11 6.76 18.85; Cl144 -1.21 4.40 18.72"}, {"state": "HCl", "formula": "HCl", "bonded_neighbours_Å": {"H1": "Cl2 1.28"}, "bader_charges_e": {"H1": 0.29, "Cl2": -0.29}}, {"state": "HF", "formula": "HF", "bonded_neighbours_Å": {"H1": "F2 0.92"}, "bader_charges_e": {"H1": 0.72, "F2": -0.72}}, {"state": "the surface without its Zn atom and 2 F", "formula": "Zn₆₃O₄₈F₃₀", "other_starts_relaxed_by_dft_lie_higher_by_eV": [0.12, 0.54, 0.57], "bonded_neighbours_Å": {"F141": "Zn113 2.04, Zn101 2.05, Zn132 2.16", "F122": "Zn110 1.92, Zn115 1.98", "Zn113": "O126 1.84, O97 1.94, F124 1.99, F141 2.04", "Zn112": "O127 1.84, O95 1.94, F124 1.99, F106 2.04", "Zn101": "O99 1.93, O79 1.94, O76 1.96, F141 2.05", "Zn135": "O128 1.86, O120 1.96, F139 1.93, F106 2.23", "Zn91": "O78 1.94, O96 1.94, O76 1.95, F106 2.04", "O117": "Zn90 1.93, Zn109 1.94, Zn132 1.97, Zn130 2.05"}, "gap_eV": {"r²SCAN+rVV10": 1.8, "HSE06-D3(BJ)": 3.09}, "dipole_e_Å": 0.03, "positions_Å": "Zn91 -0.54 4.08 14.19; Zn101 1.22 6.85 14.25; Zn112 -2.98 5.39 16.13; Zn113 -1.09 8.41 16.19; O117 2.30 10.07 16.04; F122 2.46 4.15 17.10; Zn135 -1.55 2.36 17.23; F141 0.70 7.43 16.14"}, {"state": "ZnFCl", "formula": "ZnClF", "bonded_neighbours_Å": {"Zn1": "F2 1.72, Cl3 2.04"}, "bader_charges_e": {"Zn1": 1.22, "F2": -0.69, "Cl3": -0.53}, "homo_lumo_gap_eV": {"r²SCAN+rVV10": 5.99, "HSE06-D3(BJ)": 6.94}, "positions_Å": "Zn1 7.90 8.05 8.11; F2 6.79 8.60 9.31; Cl3 9.21 7.40 6.69"}, {"state": "ZnF₂", "formula": "ZnF₂", "bonded_neighbours_Å": {"Zn1": "F3 1.71, F2 1.71"}, "bader_charges_e": {"Zn1": 1.36, "F3": -0.68}}, {"state": "SiCl₄", "formula": "SiCl₄", "bonded_neighbours_Å": {"Si1": "Cl3 2.02, Cl2 2.02, Cl5 2.02, Cl4 2.02"}, "bader_charges_e": {"Si1": 3.03, "Cl5": -0.76}}, {"state": "SiFCl₃", "formula": "SiCl₃F", "bonded_neighbours_Å": {"Si1": "F2 1.57, Cl3 2.01, Cl4 2.01, Cl5 2.01"}, "bader_charges_e": {"Si1": 3.14, "F2": -0.86, "Cl5": -0.76}}]}, "run_times": ["r²SCAN+rVV10 relaxation in our DFT code, with the learned potential PET-MAD choosing the steps, 12 runs (141 to 144 atoms): 41 to 101 s each on 16 vCPUs (AMD EPYC, Intel Xeon 6975P-C).", "r²SCAN+rVV10 single point in our DFT code, with a search for lower electronic states, 12 runs (141 to 144 atoms): 67 to 132 s each on 16 vCPUs (AMD EPYC, Intel Xeon 6975P-C).", "search for low forms with the learned potential PET-MAD and D3(BJ), 6 runs (141 to 144 atoms): 975 to 4,819 s each on 16 vCPUs (AMD EPYC).", "search for low forms with the learned potential PET-MAD and D3(BJ) (144 atoms): 1,918 s on 32 vCPUs (AMD EPYC).", "rev-vdW-DF2 single point in our DFT code, with a search for lower electronic states, 4 runs (141 to 144 atoms): 48 to 89 s each on 16 vCPUs (AMD EPYC, Intel Xeon 6975P-C).", "RPBE single point in our DFT code, with a search for lower electronic states, 4 runs (141 to 144 atoms): 33 to 54 s each on 16 vCPUs (AMD EPYC, AMD EPYC 9R45).", "HSE06-D3(BJ) single point in our DFT code, with a search for lower electronic states (144 atoms): 15 s on one H200.", "ωB97M-V single point in our DFT code, with a search for lower electronic states, 2 runs (144 atoms): 29 to 31 s each on one H200.", "HSE06-D3(BJ) single point in our DFT code, with a search for lower electronic states (144 atoms): 17 s on one H100.", "search for a molecule's low forms with the learned potential OrbMol-v2, 6 runs (2 to 5 atoms): 9 to 18 s each on 8 vCPUs (AMD EPYC, Intel Xeon).", "r²SCAN+rVV10 relaxation of a molecule in our DFT code, with the learned potential OrbMol-v2 choosing the steps, 6 runs (2 to 5 atoms): 12 to 17 s each on 16 vCPUs (AMD EPYC).", "r²SCAN+rVV10 single point of a molecule in our DFT code, with a search for lower electronic states, 6 runs (2 to 5 atoms): 27 to 37 s each on 8 vCPUs (AMD EPYC).", "rev-vdW-DF2 single point of a molecule in our DFT code, with a search for lower electronic states, 6 runs (2 to 5 atoms): 16 to 26 s each on 8 vCPUs (AMD EPYC).", "RPBE single point of a molecule in our DFT code, with a search for lower electronic states, 6 runs (2 to 5 atoms): 9 to 12 s each on 8 vCPUs (AMD EPYC).", "HSE06-D3(BJ) single point of a molecule in our DFT code, with a search for lower electronic states, 6 runs (2 to 5 atoms): 17 to 28 s each on 8 vCPUs (AMD EPYC).", "ωB97M-V single point of a molecule in our DFT code, with a search for lower electronic states, 6 runs (2 to 5 atoms): 60 to 99 s each on 8 vCPUs (AMD EPYC).", "HSE06-D3(BJ) single point in our DFT code, with a search for lower electronic states, 2 runs (141 atoms): 345 to 509 s each on 16 vCPUs (AMD EPYC, Intel Xeon).", "ωB97M-V single point in our DFT code, with a search for lower electronic states, 2 runs (141 atoms): 937 to 1,202 s each on 16 vCPUs (AMD EPYC)."]}